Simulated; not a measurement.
{"material": "Ni(111) on Sn-ended Zr₂SnC(0001) (211 MAX structure)", "family": "metal films on ceramics with which they would react", "design": {"metal": "Ni(111)", "substrate": "Zr2SnC(0001):Sn"}, "interface": "Ni(111) on Sn-ended Zr₂SnC(0001) (211 MAX structure)", "metal_structure": "fcc", "model": "A clean film on a clean face, at 0 K. It is strained to a common cell with at least six of its atoms to a layer, and never to a smaller one or a multiple of that, even where the two lattices match, so it usually meets the face at many different sites. The work of adhesion is the work to part them, or twice the metal's surface energy if that is less. The contact angle follows from it by the Young–Dupré equation.", "method": "r²SCAN+rVV10 with PAW at 450 eV, in the DFT code. The learned potential PET-MAD searched for the face's reconstruction and the film's placing, and DFT relaxed the lowest that it found, with the ceramic's lower half held and the film's outer layers rigid. There is no dipole correction. Each material's crystal and surface energy, and an insulator's band edges, were calculated once beforehand, and aren't among this design's timed runs.", "check_against_measurements": {"summary": "This method failed its check. On 45 pairs that would react, changes in the work of adhesion were 1.3 J/m² from those of liquid drops, mostly read at second hand, where 0.45 was allowed and predicting none gives 0.94. Under half of the large changes had the right sign. The drops' works were divided by 0.78, for temperature. A real drop lies on the products of its reaction, while this film lies on the unreacted crystal. The angle was not scored, and the height and any barrier are unchecked.", "properties": {}}, "warnings": ["This face's ending names its highest atoms, or an ionic crystal's highest cation, which needn't make up its whole outer plane.", "The pair was screened for reactions by a potential with no spin, which can miss this metal's."], "caution": "Some of these results are doubtful; see the notes after them.", "work_of_adhesion_J_per_m2": 3.3, "work_to_part_J_per_m2": 3.3, "work_to_part_before_sides_relax_J_per_m2": 3.44, "work_to_part_by_PET_MAD_J_per_m2": 3.31, "given_back_as_sides_relax_J_per_m2": {"film": 0.09, "ceramic": 0.05}, "contact_angle_degrees": 70, "metal_surface_energy_J_per_m2": 2.47, "ceramic_surface_energy_mean_of_both_faces_J_per_m2": 2.14, "first_layer_above_highest_ceramic_atom_angstrom": 2.17, "first_layer_to_nearest_ceramic_atom": {"Ni–Sn": {"least_angstrom": 2.41, "mean_angstrom": 2.54, "film_atoms": 13, "film_atoms_near_the_least": 12, "near_means_within_angstrom": 0.35}, "Ni–Zr": {"least_angstrom": 4.52, "mean_angstrom": 4.77, "film_atoms": 13, "film_atoms_near_the_least": 8, "near_means_within_angstrom": 0.35}, "Ni–C": {"least_angstrom": 5.74, "mean_angstrom": 5.99, "film_atoms": 13, "film_atoms_near_the_least": 10, "near_means_within_angstrom": 0.35}}, "in_the_top_angstrom_of_a_cell_of_the_bare_face": "1 Sn", "area_angstrom2": 68.7, "film_principal_strains": [0.0076, 0.0076], "angle_as_laid_between_film_shortest_in_plane_bond_and_face_shortest_repeat_degrees": 5.2, "k_mesh": [3, 3, 1], "crystals": ["Zr₂SnC is indexed in P63/mmc, with a = 3.366 Å, c = 14.620 Å, as DFT relaxed it. It started from the Materials Project's entry mp-4613, which PET-MAD relaxed first."], "structure_relaxed_by_PET_MAD": {"cell_angstrom": [[-1.683, 8.744, 0.0], [-8.414, 2.915, 0.0], [0.0, 0.0, 31.397]], "elements": ["Sn", "Sn", "Sn", "Sn", "Sn", "Sn", "Sn", "Zr", "Zr", "Zr", "Zr", "Zr", "Zr", "Zr", "C", "C", "C", "C", "C", "C", "C", "Zr", "Zr", "Zr", "Zr", "Zr", "Zr", "Zr", "Sn", "Sn", "Sn", "Sn", "Sn", "Sn", "Sn", "Zr", "Zr", "Zr", "Zr", "Zr", "Zr", "Zr", "C", "C", "C", "C", "C", "C", "C", "Zr", "Zr", "Zr", "Zr", "Zr", "Zr", "Zr", "Ni", "Ni", "Ni", "Ni", "Ni", "Ni", "Ni", "Ni", "Ni", "Ni", "Ni", "Ni", "Ni", "Ni", "Ni", "Ni", "Ni", "Ni", "Ni", "Ni", "Ni", "Ni", "Ni", "Ni", "Ni", "Ni", "Ni", "Ni", "Ni", "Ni", "Ni", "Ni", "Ni", "Ni", "Ni", "Ni", "Ni", "Ni", "Ni", "Ni", "Ni", "Ni", "Ni", "Ni", "Ni", "Ni", "Ni", "Ni", "Ni", "Ni", "Ni", "Ni"], "positions_angstrom": [[-3.346, 3.912, 17.772], [-8.428, 6.804, 17.76], [-1.682, 0.983, 17.764], [-6.765, 4.02, 17.788], [-1.775, 6.748, 17.782], [-6.608, 9.642, 17.786], [-5.04, 6.809, 17.715], [-1.687, 4.86, 15.309], [-6.739, 7.772, 15.299], [-8.422, 4.862, 15.309], [-5.052, 4.858, 15.304], [-8.418, 10.69, 15.35], [-3.37, 1.949, 15.315], [-3.37, 7.78, 15.296], [-8.42, 8.754, 14.084], [-5.055, 8.749, 14.07], [-6.736, 5.829, 14.069], [-3.37, 5.832, 14.07], [-5.059, 2.912, 14.086], [-1.689, 2.918, 14.072], [-1.679, 8.744, 14.083], [-3.373, 3.889, 12.822], [-8.42, 6.807, 12.821], [-1.687, 0.976, 12.821], [-6.736, 3.886, 12.826], [-1.683, 6.807, 12.825], [-6.74, 9.724, 12.826], [-5.054, 6.805, 12.816], [-1.683, 4.858, 10.399], [-6.731, 7.772, 10.399], [-8.414, 4.858, 10.399], [-5.048, 4.858, 10.399], [-8.414, 10.687, 10.399], [-3.366, 1.943, 10.399], [-3.366, 7.772, 10.399], [-3.367, 3.89, 7.977], [-8.415, 6.805, 7.977], [-1.684, 0.976, 7.977], [-6.732, 3.89, 7.977], [-1.684, 6.805, 7.977], [-6.732, 9.72, 7.977], [-5.05, 6.805, 7.977], [-8.415, 8.748, 6.723], [-5.05, 8.748, 6.723], [-6.732, 5.834, 6.723], [-3.367, 5.834, 6.723], [-5.05, 2.919, 6.723], [-1.684, 2.919, 6.723], [-0.002, 0.004, 6.723], [-1.684, 4.862, 5.5], [-6.733, 7.777, 5.5], [-8.415, 4.862, 5.5], [-5.05, 4.862, 5.5], [-8.415, 10.691, 5.5], [-3.367, 1.947, 5.5], [-3.367, 7.777, 5.5], [-10.299, 16.709, 19.943], [-11.289, 18.951, 20.058], [-10.627, 12.417, 19.946], [-13.746, 19.169, 19.768], [-11.715, 14.649, 19.728], [-13.181, 12.645, 19.867], [-7.866, 16.464, 19.808], [-12.722, 16.916, 19.846], [-14.188, 14.846, 19.994], [-7.22, 9.961, 20.081], [-15.195, 17.071, 19.824], [-8.191, 12.152, 20.086], [-9.231, 14.398, 19.852], [-8.986, 17.234, 21.936], [-8.348, 10.768, 22.008], [-9.391, 13.026, 21.945], [-10.836, 11.006, 21.926], [-10.42, 15.234, 21.875], [-11.854, 13.251, 21.877], [-14.951, 19.953, 21.858], [-11.456, 17.484, 21.936], [-12.848, 15.486, 21.886], [-14.282, 13.456, 21.954], [-13.905, 17.731, 21.856], [-6.894, 12.811, 21.949], [-7.948, 15.024, 21.863], [-6.012, 9.126, 23.895], [-7.048, 11.368, 23.895], [-8.084, 13.61, 23.895], [-9.507, 11.592, 23.895], [-9.119, 15.852, 23.895], [-10.543, 13.834, 23.895], [-11.967, 11.816, 23.895], [-10.155, 18.094, 23.895], [-11.578, 16.076, 23.895], [-13.002, 14.058, 23.895], [-12.614, 18.318, 23.895], [-14.038, 16.3, 23.895], [-15.074, 18.542, 23.895], [-10.284, 16.674, 25.897], [-11.32, 18.916, 25.897], [-10.672, 12.414, 25.897], [-13.779, 19.14, 25.897], [-11.708, 14.656, 25.897], [-13.132, 12.638, 25.897], [-7.825, 16.45, 25.897], [-12.744, 16.898, 25.897], [-14.167, 14.88, 25.897], [-7.178, 9.948, 25.897], [-15.203, 17.122, 25.897], [-8.213, 12.19, 25.897], [-9.248, 14.432, 25.897]]}, "structure_relaxed_by_DFT": {"cell_angstrom": [[-1.683, 8.744, 0.0], [-8.414, 2.915, 0.0], [0.0, 0.0, 31.397]], "elements": ["Sn", "Sn", "Sn", "Sn", "Sn", "Sn", "Sn", "Zr", "Zr", "Zr", "Zr", "Zr", "Zr", "Zr", "C", "C", "C", "C", "C", "C", "C", "Zr", "Zr", "Zr", "Zr", "Zr", "Zr", "Zr", "Sn", "Sn", "Sn", "Sn", "Sn", "Sn", "Sn", "Zr", "Zr", "Zr", "Zr", "Zr", "Zr", "Zr", "C", "C", "C", "C", "C", "C", "C", "Zr", "Zr", "Zr", "Zr", "Zr", "Zr", "Zr", "Ni", "Ni", "Ni", "Ni", "Ni", "Ni", "Ni", "Ni", "Ni", "Ni", "Ni", "Ni", "Ni", "Ni", "Ni", "Ni", "Ni", "Ni", "Ni", "Ni", "Ni", "Ni", "Ni", "Ni", "Ni", "Ni", "Ni", "Ni", "Ni", "Ni", "Ni", "Ni", "Ni", "Ni", "Ni", "Ni", "Ni", "Ni", "Ni", "Ni", "Ni", "Ni", "Ni", "Ni", "Ni", "Ni", "Ni", "Ni", "Ni", "Ni", "Ni", "Ni"], "positions_angstrom": [[-3.328, 3.917, 17.725], [-8.42, 6.792, 17.72], [-1.683, 0.987, 17.721], [-6.769, 4.022, 17.741], [-1.76, 6.733, 17.737], [-6.595, 9.658, 17.741], [-5.036, 6.811, 17.687], [-1.679, 4.861, 15.286], [-6.727, 7.773, 15.283], [-8.412, 4.865, 15.286], [-5.04, 4.864, 15.287], [-8.409, 10.691, 15.323], [-3.358, 1.948, 15.29], [-3.362, 7.778, 15.28], [-8.409, 8.754, 14.061], [-5.044, 8.748, 14.047], [-6.726, 5.833, 14.046], [-3.362, 5.834, 14.046], [-5.047, 2.916, 14.064], [-1.679, 2.919, 14.045], [-1.673, 8.746, 14.061], [-3.363, 3.888, 12.796], [-8.41, 6.807, 12.794], [-1.677, 0.975, 12.794], [-6.726, 3.885, 12.803], [-1.674, 6.807, 12.801], [-6.73, 9.722, 12.803], [-5.044, 6.804, 12.791], [-1.683, 4.858, 10.399], [-6.731, 7.772, 10.399], [-8.414, 4.858, 10.399], [-5.048, 4.858, 10.399], [-8.414, 10.687, 10.399], [-3.366, 1.943, 10.399], [-3.366, 7.772, 10.399], [-3.367, 3.89, 7.977], [-8.415, 6.805, 7.977], [-1.684, 0.976, 7.977], [-6.732, 3.89, 7.977], [-1.684, 6.805, 7.977], [-6.732, 9.72, 7.977], [-5.05, 6.805, 7.977], [-8.415, 8.748, 6.723], [-5.05, 8.748, 6.723], [-6.732, 5.834, 6.723], [-3.367, 5.834, 6.723], [-5.05, 2.919, 6.723], [-1.684, 2.919, 6.723], [-0.002, 0.004, 6.723], [-1.684, 4.862, 5.5], [-6.733, 7.777, 5.5], [-8.415, 4.862, 5.5], [-5.05, 4.862, 5.5], [-8.415, 10.691, 5.5], [-3.367, 1.947, 5.5], [-3.367, 7.777, 5.5], [-10.295, 16.694, 19.943], [-11.286, 18.94, 20.033], [-10.642, 12.42, 19.947], [-13.746, 19.161, 19.784], [-11.71, 14.654, 19.782], [-13.165, 12.658, 19.877], [-7.86, 16.465, 19.822], [-12.717, 16.904, 19.858], [-14.182, 14.856, 19.977], [-7.213, 9.965, 20.053], [-15.203, 17.077, 19.839], [-8.203, 12.154, 20.057], [-9.25, 14.4, 19.873], [-8.983, 17.249, 21.94], [-8.345, 10.767, 21.996], [-9.387, 13.021, 21.949], [-10.823, 10.997, 21.932], [-10.416, 15.242, 21.896], [-11.847, 13.242, 21.897], [-14.946, 19.954, 21.876], [-11.454, 17.486, 21.941], [-12.86, 15.484, 21.902], [-14.285, 13.46, 21.954], [-13.91, 17.729, 21.874], [-6.905, 12.804, 21.95], [-7.946, 15.029, 21.882], [-6.013, 9.125, 23.908], [-7.048, 11.367, 23.908], [-8.084, 13.609, 23.908], [-9.508, 11.591, 23.908], [-9.12, 15.851, 23.908], [-10.543, 13.833, 23.908], [-11.967, 11.816, 23.908], [-10.155, 18.093, 23.908], [-11.579, 16.075, 23.908], [-13.003, 14.058, 23.908], [-12.614, 18.317, 23.908], [-14.038, 16.3, 23.908], [-15.074, 18.542, 23.908], [-10.284, 16.673, 25.91], [-11.32, 18.915, 25.91], [-10.673, 12.414, 25.91], [-13.779, 19.14, 25.91], [-11.708, 14.656, 25.91], [-13.132, 12.638, 25.91], [-7.825, 16.449, 25.91], [-12.744, 16.898, 25.91], [-14.168, 14.88, 25.91], [-7.178, 9.947, 25.91], [-15.203, 17.122, 25.91], [-8.213, 12.189, 25.91], [-9.249, 14.431, 25.91]]}, "notes_on_the_results": {"warnings": ["Some of the ceramic's atoms have moments in the joined cell, so its bare slab was relaxed with spin too, from those moments. That lowered it by 0.24 J/m², with moments that ended at up to 0.23 μB. The work to part allows for this, though only roughly, since the two cells' moments needn't be arranged alike. The ceramic's surface energy doesn't.", "By PET-MAD's energies of known phases, these two would react, by 0.16 eV an atom. This is their contact before any new phase has grown."]}, "run_times": ["search of a film's placings with PET-MAD (108 atoms): 61 s on 16 vCPUs (AMD EPYC).", "r²SCAN+rVV10 relaxation of a slab (108 atoms): 463 s on 60 vCPUs (AMD EPYC).", "r²SCAN+rVV10 relaxation of a slab, 5 runs (52 to 56 atoms): 30 to 265 s each on 16 vCPUs (AMD EPYC)."]}